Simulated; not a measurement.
{"formula": "BaRhPtBi2", "space_group": "P2_1/m", "property": "electric field gradients and quadrupole couplings", "method": {"name": "r²SCAN+rVV10", "program": "dft", "known_error": "These runs use's own PAW data, which differ from the ground state's."}, "notes": ["Spin–orbit coupling is left out, which can move the gradients at and beside Pt and Bi. In our tests it moved some heavy elements' by next to nothing, and Bi's in Bi₂Se₃ by over half.", "We haven't compared a gradient at Pt with measurement, so the known error doesn't cover it."], "caution": "Some of these results are doubtful; see the notes after them.", "values": {"sites": {"Ba": {"Vzz_1e21_V_per_m2": -2.45, "asymmetry": 0.83, "isotope": "137Ba", "quadrupole_coupling_size_MHz": 14.0, "highest_NQR_line_MHz": 7.77}, "Rh": {"Vzz_1e21_V_per_m2": 3.73, "asymmetry": 0.7}, "Pt": {"Vzz_1e21_V_per_m2": 2.91, "asymmetry": 0.23}, "Bi1": {"Vzz_1e21_V_per_m2": 21.0, "asymmetry": 0.33, "Vzz_axis": "at 75° to its shortest bond (to Rh)", "isotope": "209Bi", "quadrupole_coupling_size_MHz": 215, "highest_NQR_line_MHz": 35.5}, "Bi2": {"Vzz_1e21_V_per_m2": -37.3, "asymmetry": 0.25, "Vzz_axis": "at 60° to its shortest bond (to Pt)", "isotope": "209Bi", "quadrupole_coupling_size_MHz": 381, "highest_NQR_line_MHz": 63.2}}}, "structure": {"cell": {"a": 4.929, "b": 4.836, "c": 10.673, "beta": 92.07}, "sites": [["Ba", "2e", 0.237, 0.25, 0.243], ["Rh", "2e", 0.8132, 0.25, 0.005], ["Pt", "2e", 0.2591, 0.25, 0.6284], ["Bi", "2e", 0.292, 0.25, 0.8896], ["Bi", "2e", 0.7503, 0.25, 0.5012]], "relaxed_in": "r²SCAN+rVV10", "starting_structure": "a calculated one from the Open Quantum Materials Database"}, "ground_state": {"method": "r²SCAN+rVV10", "program": "dft", "energy_above_hull_meV_per_atom": 5, "magnetic_order": "none"}, "notes_on_the_results": {"notes": ["The gradients are for atoms at rest. Vzz is the tensor's principal value of largest size. A coupling is the size of eQVzz/h, for the isotope's tabulated quadrupole moment Q (Stone, IAEA, INDC(NDS)-0833, 2021, and for Bi arXiv:2503.19488). A site's number counts its element's sites in the structure's order.", "By Löwdin's projections in the DFT code, Bi1's p orbital along the axis of Vzz holds 1.07 electrons, and the two across it 1.11 each on average; Bi2's p orbital along the axis of Vzz holds 1.20 electrons, and the two across it 1.01 each on average. These counts move charge from anions to cations, so they compare only between sites with like neighbours, and to about 0.03 electron. In our tests an imbalance of under 0.2 electron followed the gradient poorly.", "The gradient at Pt is what is left of large parts that cancel.", "At Ba, Rh and Pt, a coarser mesh of k-points may change the gradient by up to a quarter, or by 0.04 × 10²¹ V/m² where it is small.", "Where the asymmetry is near 1, Vzz's sign and axis say little."]}, "run_times": {"this_property": ["r²SCAN+rVV10 single point with electric field gradients (10 atoms, 1,560 k-points): 62 s on 16 vCPUs (Intel Xeon).", "r²SCAN+rVV10 single point with electric field gradients on a coarser k-mesh as a check (10 atoms, 770 k-points): 4.1 min on 4 vCPUs (Intel Xeon).", "r²SCAN+rVV10 single point (10 atoms, 360 k-points): 19 s on 16 vCPUs (AMD EPYC).", "Together these used 38 vCPU-minutes."]}}